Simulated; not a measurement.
{"formula": "Ag8Al", "space_group": "I4/mmm", "property": "relaxed structure and formation energy", "method": {"name": "r²SCAN", "program": "dft", "known_error": "On alloys and other crystals with few anions or none in our tests, it missed measured formation enthalpies by 0.05 eV per atom and volumes by 1.5% on average. Its competing phases and elements may have used any of our builds. Put on one zero, their energies agreed within 0.13 meV per atom in nine of ten, but about one magnetic run in fifty ended in another state."}, "notes": ["A learned potential took the relaxation's first steps, and DFT finished it. No distortion of lower symmetry was looked for, except any that an order of spins or orbitals brings, so the crystal may be unstable against one.", "The hull is built from a list of measured and predicted phases of these elements, in the same method. Most of those were relaxed by a learned potential and then loosely by DFT, which in a few left the potential's cell as it was.", "In our tests the cohesive energies of 22 transition metals missed by 0.4 eV per atom on average, and a compound carries its elements' errors in proportion.", "The states at the Fermi level are averaged over about 0.1 eV.", "A label such as Ag1 counts that element's sites, in the structure's order.", "The formation energy is relative to fcc Ag and fcc Al.", "Our list of phases has no other structure of this formula, so none was compared."], "values": {"formation_energy_eV_per_atom": -0.01, "energy_above_hull_meV_per_atom": 24, "cohesive_energy_eV_per_atom": 2.96, "band_gap_eV": 0.0, "states_at_fermi_level_per_eV_per_atom": 0.27, "unenhanced_sommerfeld_coefficient_mJ_per_K2_per_mol_of_atoms": 0.64, "density_g_per_cm3": 9.65, "volume_Å3_per_atom": 17.02, "magnetic_order": "none", "dimensions_of_bonding": 3, "is_polar": false, "nearest_neighbours_Å": {"Ag–Ag": 2.83, "Ag–Al": 2.86}, "neighbours": {"Ag1": "10 Ag at 2.83 to 2.94 Å and 2 Al at 2.87 Å [cuboctahedron]", "Ag2": "1 Al at 2.86 Å and 11 Ag at 2.88 to 2.93 Å [cuboctahedron]", "Al": "12 Ag (4 at 2.86 and 8 at 2.87 Å) [cuboctahedron]"}, "lowest_mixture_of_other_formulas": [{"formula": "Ag4Al", "space_group": "P2_13", "share_of_atoms": 0.556, "formation_energy_eV_per_atom": -0.062, "structure_is_by_analogy": true}, {"formula": "Ag", "share_of_atoms": 0.444}], "energy_above_that_mixture_meV_per_atom": 24}, "structure": {"cell": {"a": 8.639, "c": 4.105}, "sites": [["Ag", "8h", 0.3362, 0.3362, 0], ["Ag", "8i", 0.3307, 0, 0], ["Al", "2a", 0, 0, 0]], "relaxed_in": "r²SCAN", "before_relaxation": {"source": "a calculated one from the Alexandria database", "space_group": "I4/mmm", "cell": {"a": 8.676, "c": 4.208}, "sites": [["Ag", "8h", 0.3358, 0.3358, 0], ["Ag", "8i", 0.33, 0, 0], ["Al", "2a", 0, 0, 0]]}}, "notes_on_the_results": {"notes": ["The relaxed crystal is itself among the listed phases, one from Alexandria.", "No lower state came from starting with parallel spins."]}, "run_times": {"relaxation_and_ground_state": ["The learned potential PET-MAD, first guess at the structure, which DFT may not use (9 atoms): 24 s on 4 vCPUs (AMD EPYC).", "r²SCAN single point, 5 runs (9 atoms): from 7 s (192 k-points, light settings) to 22 s (192 k-points, spin-polarised, light settings) on 4 vCPUs, summing to 67 s.", "r²SCAN relaxation, 2 runs (9 atoms): 13 s (320 k-points, 6 steps) and 16 s (648 k-points, 5 steps) on 4 vCPUs.", "r²SCAN single point with band energies (9 atoms, 320 k-points, bands at 150 k-points): 20 s on 4 vCPUs (Intel Xeon Platinum 8488C).", "Together these used 9.3 vCPU-minutes."]}}